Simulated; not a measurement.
{"material": "Hf0.5Zr0.5O2 with B on 18.8% of the cation sites and compensating vacancies on 4.69% of the O sites, stress-free", "series": ["Hf0.5Zr0.5O2 with 6 X on cation sites and 3 anion vacancies, in a cell of 32 formula units, stress-free: the element X changes", "Hf0.5Zr0.5O2 with 2n B on cation sites and n anion vacancies, in a cell of 32 formula units, stress-free: the number n changes"], "method": "Plane-wave PAW DFT in our DFT code, with static nuclei, in a neutral periodic cell of 32 formula units, Hf13Zr13B6O61. Structures were searched with the learned potential PET-MAD, which also proposed the steps, and relaxed on r²SCAN+rVV10's forces at the k-point (¼, ¼, ¼). Values in r²SCAN, PBEsol and LDA are each relaxed again in that functional, on its own lattice, and HSE06's are single points on the r²SCAN+rVV10 structures. Energies, gaps and charges are taken on four k-points that include Γ, after a search for lower electronic states, which also tries spin in the main method, and in the others if the gap is narrow. A gap is between the last filled and the first empty level there, a defect's included. The smooth cutoff is centred at 570 eV. The cell's edges are free and its angles held, but for the monoclinic phase's own. The polar phase's long axis is a, its polar and spacer layers alternate along b, and its polar axis is c. Space groups are those of the pure oxides. Each phase was tested for a plateau by relaxing its atoms further, towards 0.001 eV/Å, and then its cell if they moved, and any fall of over 0.5 meV per formula unit was kept. The cations are in one fixed quasi-random arrangement. Coordinations are Hoppe's effective ones, with their weighted bond lengths. PET-MAD tried each compensating vacancy or guest anion on each site in turn, separately in each stress-free phase. With several such vacancies that reaches only a few of their arrangements, so a phase's lowest one may lie several to tens of meV per formula unit under the one that is given. The search for the tetragonal phase leans against forms in which Hf and Zr lose their eighth bond, and of two searches for a sevenfold phase, one that keeps it whole is preferred to one that half collapses. Two cells' levels are lined up by the mean electrostatic potential at their O atoms. There is no vibrational, surface or interface energy.", "known_errors": ["The checks against measurements give mean differences, for r²SCAN+rVV10 unless another method is named. Our marks were set beforehand. A value's is in brackets, and changes between compositions or stresses have to be within 50% of their size, with 80% going the right way.", "The polar phase's lattice constants, against measured ones of HfO2 with Ce, Y or Zr and of ZrO2: 0.6% off on 16 values (mark 1%). This met our marks.", "The HSE06 gap, against a film of Hf0.5Zr0.5O2: 6% too high on 1 value (mark 10%). This met our marks.", "The tetragonal phase's energy over the monoclinic's at 0 K, against the heats of that change in hot HfO2 and ZrO2: 28% too high on 2 values (mark 30%); the change is 98% off. This missed our marks.", "Whether the dopants with which one lab found a high remanent polarisation (Y, La, Sr, Ba, Nd, Sm and Er) favour polar over monoclinic HfO2, at 6.25%, more than those with a low one (Al, Ga, In, Mg, Co and Ni): 42 of 42 pairs go the right way. This met our marks. The order within either group wasn't tested.", "Which way HfO2's phases move with more Y, Sr, Ba, Mg or Ce, against experiment: 5 of 6 go the right way. This met our marks. The wrong one is Mg's.", "Other dopants weren't checked, nor the effects of vacancies or strain.", "VASP's r²SCAN+rVV10 differs by 6% on 23 energies (of 36 meV per formula unit on average).", "In undoped crystals, on 33 energies (of 47 meV per formula unit on average), the differences from the RPA are 6% for r²SCAN+rVV10, 33% for r²SCAN, 13% for PBEsol, 35% for LDA and 50% for HSE06.", "A doped cell's stress-free phases are searched twice, the second time harder. So a lower form may remain.", "Another quasi-random arrangement of the dopants changed 84 energies between phases by 24% on average, and 28 meV per formula unit at most."], "r²SCAN+rVV10_over_the_polar_phase_in_two_other_quasi_random_arrangements_searched_once_meV_per_formula_unit": ["no polar phase was found", "no polar phase was found"], "phases": {"polar orthorhombic (Pca2₁)": {"search": "PET-MAD relaxed 507 starts, of which 0 kept this phase, and r²SCAN+rVV10 refined 2.", "not_found": "In r²SCAN+rVV10 it relaxed to a structure nearer to the tetragonal phase. It ended 0.58 Å rms from the pure tetragonal phase, with 18 atoms over 0.7 Å from its sites, and 43% of the way to the polar phase."}, "monoclinic (P2₁/c)": {"search": "PET-MAD relaxed 507 starts, of which 0 kept this phase, and r²SCAN+rVV10 refined 2.", "not_found": "In r²SCAN+rVV10 it distorted past our own limits for counting it as that phase. It ended 0.39 Å rms from the pure monoclinic phase, with 6 atoms over 0.7 Å from its sites, and 11% of the way to the antipolar phase."}, "antipolar orthorhombic (Pbca)": {"search": "PET-MAD relaxed 507 starts, of which 0 kept this phase, and r²SCAN+rVV10 refined 2.", "not_found": "In r²SCAN+rVV10 it relaxed to a structure nearer to the tetragonal phase. It ended 0.63 Å rms from the pure tetragonal phase, with 25 atoms over 0.7 Å from its sites, and 36% of the way to the antipolar phase."}, "tetragonal (P4₂/nmc)": {"search": "PET-MAD relaxed 507 starts, of which 0 kept this phase, and r²SCAN+rVV10 refined 2.", "not_found": "In r²SCAN+rVV10 it distorted past our own limits for counting it as that phase. It ended 0.53 Å rms from the pure tetragonal phase, with 17 atoms over 0.7 Å from its sites, and 20% of the way to the antipolar phase."}, "non-polar orthorhombic (Pbcn)": {"search": "PET-MAD relaxed 507 starts, of which 0 kept this phase, and r²SCAN+rVV10 refined 2.", "not_found": "In r²SCAN+rVV10 it distorted past our own limits for counting it as that phase. It ended 0.58 Å rms from the pure Pbcn phase, with 19 atoms over 0.7 Å from its sites, and 45% of the way to the tetragonal phase."}}, "r²SCAN+rVV10_structure_of_the_polar_start's_end": {"cell_A": [[10.272, 0.0, 0.0], [0.0, 10.056, 0.0], [0.0, 0.0, 10.179]], "fractional_positions": {"B": "0.0164 0.8822 0.9664; 0.1962 0.3937 0.2813; 0.4437 0.3884 0.2617; 0.5878 0.4567 0.4419; 0.5208 0.7500 0.6670; 0.7977 0.4550 0.2954", "Hf": "0.9868 0.9771 0.5088; 0.9869 0.2215 0.7767; 0.0224 0.4825 0.5233; 0.0069 0.7267 0.2511; 0.2304 0.2270 0.5480; 0.2396 0.7267 0.4888; 0.4982 0.2665 0.7401; 0.5451 0.5233 0.0094; 0.4902 0.7485 0.2967; 0.7397 0.9989 0.7551; 0.7737 0.2432 0.0128; 0.7592 0.2492 0.5236; 0.7293 0.7722 0.0310", "Zr": "0.9787 0.2203 0.2708; 0.0258 0.5171 0.0030; 0.0017 0.7305 0.7447; 0.2559 0.0132 0.2825; 0.2563 0.0351 0.8072; 0.2426 0.2458 0.0459; 0.2973 0.5281 0.7840; 0.2527 0.7679 0.0187; 0.5158 0.0449 0.0088; 0.4977 0.0192 0.5104; 0.7146 0.0354 0.2683; 0.7314 0.5148 0.7591; 0.7552 0.7174 0.4824", "O": "0.1339 0.1365 0.1743; 0.1012 0.1170 0.4151; 0.1250 0.0914 0.6614; 0.1323 0.1490 0.9074; 0.0940 0.3886 0.1940; 0.1813 0.3818 0.4133; 0.0852 0.3425 0.6514; 0.2106 0.4149 0.9337; 0.1436 0.6352 0.1334; 0.0873 0.6241 0.4013; 0.1596 0.5938 0.6387; 0.1374 0.6478 0.8791; 0.0578 0.8757 0.0925; 0.1320 0.8638 0.3516; 0.0999 0.8385 0.6041; 0.1142 0.8898 0.8697; 0.3690 0.1053 0.1351; 0.3504 0.1334 0.4116; 0.3778 0.1112 0.6559; 0.3767 0.1835 0.8960; 0.3130 0.3700 0.2202; 0.4698 0.4015 0.3900; 0.3331 0.3598 0.6651; 0.4960 0.4520 0.8203; 0.3479 0.6366 0.3570; 0.3954 0.6969 0.6637; 0.3784 0.6267 0.9587; 0.3481 0.8429 0.1787; 0.3720 0.8802 0.4355; 0.3672 0.9155 0.9208; 0.6329 0.1560 0.1315; 0.6137 0.1392 0.4018; 0.6305 0.1309 0.6438; 0.6148 0.1762 0.8849; 0.5210 0.3951 0.1551; 0.7010 0.3957 0.3728; 0.6106 0.3977 0.5818; 0.7053 0.4172 0.9437; 0.5962 0.6580 0.1484; 0.5983 0.6024 0.4213; 0.6337 0.6727 0.6567; 0.6592 0.6540 0.9017; 0.6191 0.9009 0.1522; 0.6244 0.8701 0.4073; 0.5443 0.8860 0.6666; 0.6535 0.9198 0.9113; 0.8687 0.1108 0.1503; 0.8550 0.1017 0.3963; 0.8837 0.1092 0.6324; 0.8509 0.1102 0.8784; 0.8406 0.3788 0.1915; 0.9253 0.3340 0.4397; 0.8243 0.3418 0.7009; 0.9564 0.3308 0.9534; 0.8885 0.6638 0.0979; 0.8464 0.5779 0.3369; 0.8810 0.6048 0.6028; 0.9075 0.5746 0.8425; 0.8805 0.8422 0.3737; 0.8420 0.8596 0.6416; 0.8992 0.8447 0.9123"}}, "run_times": ["one phase's search with PET-MAD, and its r²SCAN+rVV10 relaxations in our DFT code, 20 runs (93 atoms): 1,601 to 6,475 s each on 8 vCPUs (AMD EPYC, Intel Xeon).", "r²SCAN+rVV10 single points in our DFT code, with a search for lower electronic states and Bader charges (93 atoms): 1,047 s on 16 vCPUs (Intel Xeon)."]}